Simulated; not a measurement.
{"formula": "NaSc4F12", "space_group": "I4/mmm", "property": "electric field gradients and quadrupole couplings", "method": {"name": "r²SCAN", "program": "dft", "known_error": "In our tests on 74 crystals, none a known magnet or with a U, 83 quadrupole couplings lay typically 10% from the measured ones, but small ones can be far off, and in four salts with nearly degenerate d orbitals Fe's Mössbauer splittings were mostly 1.6 to 3 times too large."}, "notes": ["The gradients are for atoms at rest. Vzz is the tensor's principal value of largest size. A coupling is the size of eQVzz/h, for the isotope's tabulated quadrupole moment Q (Stone, IAEA, INDC(NDS)-0833, 2021). A site's number counts its element's sites in the structure's order.", "The gradients are those of the magnetic state, whose order, uneven filling of the orbitals or slight distortion can give a site a gradient or an asymmetry that the structure's symmetry forbids. Where it makes a site's atoms differ, the largest is given. An NQR line leaves out the hyperfine field of that order, which would split it.", "The remaining notes are on the crystal's structure and ground state.", "Without a U, r²SCAN can turn an insulating oxide or halide with moments into a metal.", "r²SCAN can give a metal moments that are too large, or that the real one lacks, and can choose the wrong order."], "caution": "Some of these results are doubtful; see the notes after them.", "values": {"sites": {"Na": {"Vzz_1e21_V_per_m2": -0.28, "asymmetry": 0.0, "Vzz_axis": "along c", "isotope": "23Na", "quadrupole_coupling_size_MHz": 0.712, "highest_NQR_line_MHz": 0.356}, "Sc": {"Vzz_1e21_V_per_m2": -1.38, "asymmetry": 0.09, "isotope": "45Sc", "quadrupole_coupling_size_MHz": 7.32, "highest_NQR_line_MHz": 1.57}, "F1": {"Vzz_1e21_V_per_m2": 4.64, "asymmetry": 0.12}, "F2": {"Vzz_1e21_V_per_m2": 4.43, "asymmetry": 0.46}}}, "structure": {"cell": {"a": 8.039, "c": 7.874}, "sites": [["Na", "2a", 0, 0, 0], ["Sc", "8f", 0.25, 0.25, 0.25], ["F", "8h", 0.2931, 0.2931, 0], ["F", "16n", 0, 0.2435, 0.1944]], "relaxed_in": "r²SCAN", "starting_structure": "a calculated one from the Alexandria database"}, "ground_state": {"method": "r²SCAN", "program": "dft", "energy_above_hull_meV_per_atom": 39, "magnetic_order": "ferromagnetic", "kind_of_order_is_decided_in_this_method": false}, "notes_on_the_results": {"notes": ["At Sc, F1 and F2, a coarser mesh of k-points may change the gradient by up to a quarter, or by 0.04 × 10²¹ V/m² where it is small.", "The remaining notes are on the crystal's structure and ground state.", "The magnetic order is undecided, since the lowest states are too close to rank with confidence.", "The ground state's Fermi level lies about 0.4 eV above a gap of about 7.2 eV, with 1 electron between them for every 17 atoms."]}, "run_times": {"this_property": ["r²SCAN single point with electric field gradients, 2 runs (17 atoms, spin-polarised): 34 s (7×7×7 k-mesh) and 38 s (9×9×9 k-mesh) on 16 vCPUs (Intel Xeon)."]}}